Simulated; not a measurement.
{"formula": "NH4BePO4", "space_group": "Pna2_1", "property": "elastic stiffness", "method": {"name": "r²SCAN, from the stresses under strains of about 1% with the atoms relaxed, at 0 K", "program": "dft", "known_error": "In our tests of r²SCAN on semiconductors and insulators without moments, the bulk modulus was typically 6% from the measured one (167 crystals), and the shear modulus 4%, mostly too high (57)."}, "notes": ["The constants are the independent ones, in Voigt's notation, with x along a and y in the plane of a and b.", "The first three moduli are a polycrystal's, as Hill's means of Reuss's and Voigt's bounds, and they give the sound speeds and the Debye temperature. The hydrostatic bulk modulus is a single crystal's, in the limit of zero pressure. The minimum conductivity is Cahill's estimate of what vibrations alone would carry in the same solid fully disordered, at high temperature, and isn't the crystal's.", "An elastically stable crystal can still have unstable vibrations.", "The remaining notes are on the crystal's structure and ground state.", "The gap in r²SCAN is typically 20 to 30% too narrow, by our tests."], "structure": {"cell": {"a": 8.721, "b": 8.588, "c": 4.936}, "sites": [["N", "4a", 0.0039, 0.1946, 0], ["H", "4a", 0.0068, 0.2938, 0.1146], ["H", "4a", 0.01, 0.2251, 0.8001], ["H", "4a", 0.0976, 0.8627, 0.5436], ["H", "4a", 0.0993, 0.1295, 0.0539], ["Be", "4a", 0.1748, 0.4072, 0.4858], ["P", "4a", 0.1841, 0.5855, 0.9862], ["O", "4a", 0.0104, 0.6076, 0.9929], ["O", "4a", 0.2328, 0.455, 0.1833], ["O", "4a", 0.2357, 0.5383, 0.6986], ["O", "4a", 0.2385, 0.2373, 0.5673]], "relaxed_in": "r²SCAN", "starting_structure": "a calculated one from the Materials Project"}, "values": {"bulk_modulus_GPa": 68.3, "shear_modulus_GPa": 39.2, "young_modulus_GPa": 98.7, "poisson_ratio": 0.26, "elastically_stable": true, "elastic_constants_GPa": {"C11": 93.6, "C12": 52.7, "C13": 54.9, "C22": 119, "C23": 27.6, "C33": 133, "C44": 56.0, "C55": 28.8, "C66": 56.8}, "density_g_per_cm3": 2.19, "hydrostatic_bulk_modulus_GPa": 68.2, "bulk_modulus_bounds_GPa": [68.2, 68.4], "shear_modulus_bounds_GPa": [36.0, 42.3], "universal_anisotropy_index": 0.87, "bulk_over_shear_modulus": 1.74, "young_moduli_along_x_y_z_GPa": [55.8, 89.2, 100], "linear_compressibilities_along_x_y_z_per_TPa": [5.33, 5.05, 4.28], "longitudinal_sound_speed_km_per_s": 7.42, "transverse_sound_speed_km_per_s": 4.23, "mean_sound_speed_km_per_s": 4.7, "debye_temperature_K": 688, "minimum_lattice_thermal_conductivity_W_per_m_K": 2.1}, "ground_state": {"method": "r²SCAN", "program": "dft", "energy_above_hull_meV_per_atom": 0, "magnetic_order": "none"}, "run_times": {"this_property": ["r²SCAN relaxation in a fixed cell for the elastic constants, 7 runs (44 atoms, 54 k-points): from 14 s (1 step) to 54 s (7 steps) on 16 vCPUs (AMD EPYC), summing to 4.0 min."]}}